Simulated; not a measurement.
{"step": "AlHCl* → AlH* + Cl*", "face": "θ-CuAl₂(101)", "about": "Part of a network of reactions for the thermal atomic layer deposition of CuAl2 on itself. The slab was cut from the crystal at rev-vdW-DF2's lattice (a = 6.044, c = 4.870 Å), and is 6.3 Å thick, with its lowest 42% of atoms held and Al and Cu outermost. In rev-vdW-DF2 its surface energy is 20% above that of the lowest face that was tried, (001), at chemical potentials midway between those of the film's equilibria with its two neighbouring solids. In rev-vdW-DF2's tests of this slab with Cl, CO and an adatom, a finer k-mesh than the energies' moved an energy of adsorption by up to 0.03 eV (2.5%), a wider cell (where the site was the same) by 0.01 eV (1.1%), and more held layers by 0.11 eV (10.4%), where the percentages are of those energies' mean size. By rev-vdW-DF2's static energies this ending would take up more Al even at the film's Al-poor limit, so a lone fragment here binds to a face that would probably be partly covered. The film is taken to be this form of the crystal, though it may grow in another, or be amorphous.", "method": "Plane-wave PAW DFT in our DFT code. rev-vdW-DF2 made the structures and vibrations, from starts that learned potentials proposed, and r²SCAN+rVV10, optB88-vdW and RPBE are single points on those structures. optB88-vdW is close kin to rev-vdW-DF2, so their agreement shows little, and RPBE has no dispersion, so it binds large fragments too weakly. A star marks what is adsorbed. Each fragment is alone in its cell on a clean face, where a film that grows is crowded and rough. Energies are electronic, with no zero-point energy unless they say so. The slab is Al48Cu24, with its lowest 30 atoms held, in a cell of 1.41 nm² by 22.5 Å, with a dipole correction. Its k-mesh is 2×2 shifted for structures and 3×3 shifted for energies, which are extrapolated from a Gaussian smearing of 0.2 eV. Each energy had a search for lower electronic states. rev-vdW-DF2's also tested for a magnet, and the other methods have spin only where it found one. Wavenumbers are with the slab held still, so by the reduced mass the stretch of a bond to one of its atoms is too low, by up to about half where that atom is much the lighter. Reactants and products are each at their lowest found, and apart, from runs that aren't among those timed here. Atoms count as bonded within 1.22 times the sum of their covalent radii plus 0.1 Å, and hollows of different stacking aren't told apart.", "search": "The learned potential PET-MAD began 18 scans and 40 guesses with the bonds half made, and refined the lowest, which it also tried at 24 other places. Another learned potential climbed from 32 copies of the lowest tops. DFT tried 4 of the lowest paths, and a lower one may exist. Moves between sites and conformers are taken to be faster than the step. One calculator jumped between all these structures, which is the likely cause of any warning on its trajectory's energy.", "known_errors": ["Against 15 barriers of small molecules on Ru, Rh, Ir and NiAl, derived from measurements (three are those of functionals that match molecular beams, one of them RPBE), the mean absolute error was 0.41 eV (46% of the mean size) in rev-vdW-DF2, 0.50 (55%) in r²SCAN+rVV10, 0.35 (39%) in optB88-vdW and 0.16 (18%) in RPBE. On average rev-vdW-DF2 put the 7 from the gas 0.56 eV (77%) too low, the 5 splittings on the surface 0.29 eV (31%) too low and the 3 recombinations 0.28 eV (22%) too high. In rev-vdW-DF2, 29 differences between them of over 0.2 eV (0.87 on average) were 58% off, and 86% had the right sign. So rev-vdW-DF2 missed our pass mark (0.2 eV and 25%, with differences under 50% off and 85% right in sign). RPBE met it. Trends between faces are barely tested. No measured case had a halogen, a precursor or a large ligand, or was on Mo or a silicide.", "In all 26 whole reactions that were checked against tabulated enthalpies (of metal halides, carbonyls and RuO₄), all four methods put the way from the gaseous precursor to the film too far uphill, by a mean 1.6 to 1.9 eV a molecule (47% to 57% of the mean size). Their spread doesn't show this error, and how it's shared among the steps is unknown.", "A random 162 steps were searched again on PET-MAD alone, about three times as hard and from another seed. In rev-vdW-DF2 its top was over 0.1 eV lower (about 14% of a typical barrier) in 24, and that much higher in 11. Only 10 of the lower ones were converged saddles that lead to the products, and those were at most 0.5 eV lower.", "As a test of the program alone, VASP made r²SCAN+rVV10 single points on the same structures for 1099 steps of smaller fragments without spin. Its barriers differed from our DFT code's by a mean 0.004 eV (0.6% of their mean size), and by at most 0.03."], "outcome": "The top is a saddle that was converged on DFT's forces, with a negative curvature along its mode. DFT relaxations from its two sides gave the structures before and after it. Those could stop at 0.05 eV/Å, so either may be a shelf and no true minimum.", "top_above_the_reactants_eV": {"rev-vdW-DF2": 0.37, "r²SCAN+rVV10": 0.32, "optB88-vdW": 0.4, "RPBE": 0.46, "range": "0.14 eV, 36% of their mean size (0.08 eV without RPBE)"}, "reaction_energy_eV": {"rev-vdW-DF2": 0.12, "r²SCAN+rVV10": -0.02, "optB88-vdW": 0.17, "RPBE": 0.14, "range": "0.19 eV, 169% of their mean size (0.19 eV without RPBE)", "signs": "too near zero to tell"}, "rates": {"about": "By transition-state theory, at kT/h over the highest in free energy of the top and the two sides, with no tunnelling, diffusion or count of equivalent paths. Where two fragments meet, a constant is per site, and is to be multiplied by both coverages. The adsorbate's atoms vibrate harmonically on a rigid slab, with imaginary modes and those under 50 cm⁻¹ raised to that, which understates the entropy of what is loosely bound.", "°C": [200, 300, 400], "forward": {"rev-vdW-DF2_zero_point_change_to_the_top_eV": -0.02, "rev-vdW-DF2_prefactor_over_the_top_at_300_°C_per_s": "2.0e+12", "log10_rate_constant_per_s": {"rev-vdW-DF2": [8.6, 9.3, 9.7], "r²SCAN+rVV10": [9.1, 9.7, 10.1], "optB88-vdW": [8.1, 8.9, 9.4], "RPBE": [7.6, 8.4, 9.0], "range": [1.5, 1.3, 1.1], "range_without_RPBE": [1.0, 0.8, 0.7]}}, "backward": {"rev-vdW-DF2_zero_point_change_to_the_top_eV": 0.01, "rev-vdW-DF2_prefactor_over_the_top_at_300_°C_per_s": "2.0e+12", "log10_rate_constant_per_s": {"rev-vdW-DF2": [9.6, 10.0, 10.4], "r²SCAN+rVV10": [8.6, 9.2, 9.7], "optB88-vdW": [9.7, 10.2, 10.5], "RPBE": [8.9, 9.5, 9.9], "range": [1.1, 1.0, 0.8], "range_without_RPBE": [1.1, 1.0, 0.8]}}}, "in_rev-vdW-DF2": {"apart": {"AlHCl*": "Al to 2 Al and 1 Cu; H to 1 Al", "AlH*": "Al to 5 Al and 1 Cu", "Cl*": "Cl to 1 Al and 1 Cu"}, "along_the_path": {"before": {"eV_against_the_top_on_the_structures_mesh": -0.02, "parting_Al1–Cl2_Å": 2.48, "bonded": "Al to 3 Al and 1 Cu; Cl to 1 Al"}, "top": {"eV_against_the_top_on_the_structures_mesh": 0.0, "parting_Al1–Cl2_Å": 2.79, "bonded": "Al to 3 Al and 1 Cu; Cl to 1 Al"}, "after": {"eV_against_the_top_on_the_structures_mesh": -0.14, "parting_Al1–Cl2_Å": 4.13, "bonded": "Al to 3 Al and 1 Cu; Cl to 1 Al and 1 Cu"}}, "at_the_top": {"bonds_to_the_slab_Å": {"Al1–Cu(s)": [2.5], "Al1–Al(s)": [2.74, 2.77, 2.93], "Cl2–Al(s)": [2.24]}, "own_bonds_Å": {"Al1–Cl2": 2.79, "Al1–H3": 1.59}, "bader_charge_e": -0.26, "bader_charges_e": {"Al1": 1.24, "Cl2": -0.83, "H3": -0.67}, "work_function_eV": {"clean": 4.6, "with_it": 4.75}, "d_band_centre_of_the_bonded_atoms_when_clean_eV": -3.3, "largest_move_of_a_slab_atom_Å": 0.72, "wavenumbers_cm-1": "60i 76 107 154 207 256 334 543 1832", "structure_Å": "Al1 0.00 0.00 1.07; Cl2 -1.12 -2.46 1.77; H3 -0.38 0.31 2.58; Al(s) 0.09 -0.37 -1.84; Al(s) -1.95 1.08 -0.58; Cu(s) 2.10 -0.42 -0.22; Al(s) 1.34 2.09 -0.11; Al(s) -2.26 -2.17 -0.13"}}, "run_times": ["a search for a fragment's poses with the learned potential PET-MAD (75 atoms): 122 s on 16 vCPUs (AMD EPYC).", "a search for a step's saddles with the learned potential PET-MAD (75 atoms): 527 s on 16 vCPUs (AMD EPYC).", "rev-vdW-DF2 search for a saddle and its ends in our DFT code, with the learned potential PET-MAD choosing the steps, 2 runs (75 atoms): 235 to 1,348 s each on 16 vCPUs (Intel Xeon).", "rev-vdW-DF2 relaxation of a slab in our DFT code (72 atoms): 53 s on 16 vCPUs (Intel Xeon).", "rev-vdW-DF2 single point on a slab in our DFT code, with a search for lower electronic states, 3 runs (72 to 75 atoms): 18 to 276 s each on 16 vCPUs (AMD EPYC, Intel Xeon).", "r²SCAN+rVV10 single point on a slab in our DFT code, with a search for lower electronic states, 2 runs (72 to 75 atoms): 115 to 152 s each on 16 vCPUs (AMD EPYC, Intel Xeon).", "optB88-vdW single point on a slab in our DFT code, with a search for lower electronic states, 2 runs (72 to 75 atoms): 28 to 33 s each on 16 vCPUs (AMD EPYC).", "RPBE single point on a slab in our DFT code, with a search for lower electronic states, 2 runs (72 to 75 atoms): 21 to 83 s each on 16 vCPUs (AMD EPYC, Intel Xeon).", "searches for saddles and their ends with a learned potential, and not DFT (75 atoms): 16 s on one shared H100.", "rev-vdW-DF2 force constants of an adsorbate by finite differences in our DFT code (75 atoms): 162 s on 16 vCPUs (AMD EPYC)."]}